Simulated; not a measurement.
{"formula": "CoGa2GeO6", "space_group": "C2/c", "property": "magnetic ground state among collinear orders", "method": {"name": "r²SCAN+U (U = 2.3 eV on Co)", "program": "dft", "known_error": "On oxides and halides with a U in our tests, it told rightly whether a magnet has a net moment or is an antiferromagnet in 158 of 184, missed measured ordered moments by 0.3 μB on average, and gave an order to 10 of 11 that really have none. Its competing phases and elements may have used one too. Put on one zero, their energies agreed within 0.13 meV per atom in nine of ten, but about one magnetic run in fifty ended in another state."}, "notes": ["The moments are spins alone, and a site's is that within a sphere whose radius is about 0.4 of its atom's shortest bond.", "A label such as O1 counts that element's sites, in the structure's order.", "In our tests on oxides, the gap in r²SCAN with a U missed measured ones by 0.5 eV on average, and was about as often too wide as too narrow."], "caution": "Some of these results are doubtful; see the notes after them.", "structure": {"cell": {"a": 9.339, "b": 8.837, "c": 5.157, "beta": 97.81}, "sites": [["Co", "4e", 0, 0.0871, 0.25], ["Ga", "8f", 0.1865, 0.4028, 0.2951], ["Ge", "4e", 0, 0.7348, 0.25], ["O", "8f", 0.1044, 0.2555, 0.0805], ["O", "8f", 0.1147, 0.1035, 0.6321], ["O", "8f", 0.129, 0.4136, 0.63]], "relaxed_in": "r²SCAN+U (U = 2.3 eV on Co)", "starting_structure": "a calculated one from the Alexandria database"}, "values": {"magnetic_order": "antiferromagnetic", "kind_of_order_is_decided_in_this_method": true, "net_moment_μB_per_formula_unit": 0.0, "site_moments_μB": {"Co": [2.59, -2.59], "O1": [0.04, -0.04], "O2": [0.06, -0.06]}, "list_of_orders": [{"order": "the ground state's order (spins opposed in none of the Co–Co pairs at 3.00 Å, all at 5.79 Å and all at 6.43 Å)", "energy_meV_per_magnetic_atom": -0.7}, {"order": "spins opposed in none of the Co–Co pairs at 3.00 Å, half at 5.79 Å and half at 6.43 Å", "energy_meV_per_magnetic_atom": -0.5}, {"order": "parallel spins", "energy_meV_per_magnetic_atom": 0}, {"order": "spins opposed in half of the Co–Co pairs at 3.00 Å, all at 5.79 Å and half at 6.43 Å", "energy_meV_per_magnetic_atom": 1.7}, {"order": "spins opposed in all of the Co–Co pairs at 3.00 Å, all at 5.79 Å and none at 6.43 Å", "energy_meV_per_magnetic_atom": 4.1}]}, "ground_state": {"method": "r²SCAN+U", "program": "dft", "energy_above_hull_meV_per_atom": 35}, "notes_on_the_results": {"notes": ["By their coarse meshes of k-points, the list's energies can be several meV off.", "Spins are parallel out to 5.16 Å, and opposed in all of the Co–Co pairs at 5.79 Å and in all at 6.33 Å. The spins form alternating (100) layers, 4.6 Å apart.", "This is the lowest state found from 11 collinear starts. The list's distances and energies, per Co, are from rougher runs with fewer k-points, on the structure relaxed from parallel spins. With the full k-points, and relaxed only where that promised a gain, this state lies 0.7 meV per Co below parallel spins. Relaxing this order promised next to no gain, so its structure is the one to which the parallel start relaxed. The list leaves out further states, from +2.1 up.", "The electrons with a U may settle in several states, and this is the lowest that a search found in this cell. A run that starts from free atoms' orbitals, with high parallel spins, ends instead in another insulating state. That lies 10 meV per atom above the lowest state that a search of the orbitals finds, with both on a starting guess that a learned potential had relaxed and DFT hadn't."]}}